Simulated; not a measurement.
{"film": "amorphous In–Ga–Zn oxide (In:Ga:Zn = 2:1:1)", "defect": "an oxygen vacancy", "series": "Oxygen vacancies in amorphous In–Ga–Zn oxide (In:Ga:Zn = 2:1:1), from site to site", "method": "Plane-wave PAW DFT in our DFT code, at the one k-point (¼, ¼, ¼) and at the film's own fixed lattice. r²SCAN found the structures, with the middle of a smooth cutoff at 330 eV in the searches and then at 540 eV. HSE06, DD-PBE0 and HISS are single points at those structures, at 510 eV. DD-PBE0 has 1/ε∞ = 0.267 of exact exchange, by the film's calculated ε∞, and HISS is a double range-separated hybrid. An even number of electrons was relaxed without spin, and then tested for a lower magnetic state in r²SCAN, but in the hybrids only at saddles with a narrow gap. \"HSE06, relaxed\" is no single point, but has each structure converged again in HSE06. At each charge DFT relaxed starting structures about the site, and for a full shell that stayed there a learned potential proposed more. The lowest form at the site was taken, which needn't be the lowest in the cell. Where hops were searched, it then settled, step by step, into any lower minimum that it reaches with its electrons kept, either over less than 0.2 eV or, if that minimum is no hop away, by a way no higher than its lowest hop. Values are for the settled form unless they say otherwise. A vacancy lies at that O site of the perfect film which is left over when all O are matched to those by the least movement, so it can move while trapped electrons stay on some of the same metals. An ionised one often settles at another site, and its main level then includes that move. Annealing, which wasn't done, would let an ionised one find lower sites and the glass close up further about it, and so raise its levels. A formation energy has the Fermi level at the conduction edge, counts O from ½O₂ and H from ½H₂ at rest, and has Kumagai and Oba's correction for a charge's images. A level (q/q′) is the Fermi level at which those charges tie. Levels are counted from the same method's conduction edge in the perfect cell, with its atoms at rest, so a negative one is in the gap and a positive one in the band. That edge is at Γ, from a 2×2×2 mesh. Electrons that spread over more than a quarter of the atoms are the band's, and give no value. Atoms' shares and charges, lengths and harmonic wavenumbers are r²SCAN's. A free energy adds the ideal gas and three modes for each atom that comes or goes, and no other change in the film's vibrations or edges. To see whether the glass itself had relaxed, each full shell's form was undone, with any missing O put back in the best of up to 25 holes. A form one hop away wasn't, and may include such a gain. It's the end of one of the lowest few hops, and others may end lower. In, Ga and Zn count as bonded to O within 2.65, 2.35 and 2.5 Å, and to H within 2.45, 2.2 and 2.25. A bond to O is broken or made if it passes that by 0.15 Å on both sides. Coordinates are in Å from the O, the vacant site, the H or the middle of two H.", "film's_making": "The film is modelled by 8 cubic, periodic and stoichiometric cells of 171 atoms, with no surface and no hydrogen of their own. A learned potential cooled each from a melt, at 10 K/ps from 1,900 to 700 K, at no pressure. r²SCAN relaxed the cells to zero pressure, though a cube keeps a shear stress of about 1 GPa, and aged them: it put a vacancy (neutral, and +2) or a proton at each O, or a hydride beside each metal atom, relaxed, undid that and relaxed again, and kept any form that was over 0.04 eV lower with no O–O or metal–metal bond. A wider search can still find lower ones. A sputtered or ALD film isn't made so, and its structure may differ.", "known_errors": "At 34 sites r²SCAN's search was repeated with twice the effort and another seed. Of their 60 forms, 49 kept their energy within 0.05 eV. Seven came out lower, by up to 0.4 eV (about 30% of r²SCAN's gap), and four higher, by up to 0.75. Forms in five compositions were relaxed again in cells eight times as large, in r²SCAN at the lower cutoff and with no new search. Some bare vacancies then gave their electrons to the band, and fell by 0.4 to 1.5 eV (30% of r²SCAN's gap or more), so the small cell can hold forms that a film wouldn't. They were all three neutral ones whose filled level lay within 0.3 eV of the conduction edge, three of 13 from there to 0.7, and seven of nine at +1 within 0.6, but none of 13 deeper forms. With electrons kept at the defect, 39 levels moved by 0.05 eV (root mean square; 4% of that gap), and 81 formation energies by 0.06, but 20 others, in which more than five atoms move over 0.5 Å, by 0.18 (15%). At the same structures, 16 r²SCAN levels differed in VASP by 0.04 eV, and 40 formation energies by 0.07 (root mean squares; 3 and 5% of the gap). From each method's conduction edge, 29 levels lay on average 0.57 eV higher in r²SCAN than in the RPA with G₀W₀'s edge, and 0.40 higher in HSE06 (19 and 14% of G₀W₀'s gap). DD-PBE0's and HISS's differed from the RPA's by 2 and 5% of it (root mean squares), though their gaps are 17% wider. Where the ionised vacancy barely stays at its site, how far it settles depends on the search. ", "lab_check": "We found no measured thermodynamic level or formation energy of this defect in an amorphous film, so those and their trends with composition are unchecked. In crystalline ZnO, each method makes the vacancy deep, with no stable +1 charge, as is observed. Its filled level's depth there was 32% (1.0 eV) less than its absorption peak's energy in HSE06, which misses our bar of 0.8 eV, and 9 to 11% less in DD-PBE0 and HISS. With no bar set, 53 neutral vacancies' filled levels in amorphous InGaZnO₄ were compared with the mean optical depths of states in two sorts of transistor, which were put down to vacancies only by comparison with DFT. On average HSE06's were 17 and 31% too shallow, DD-PBE0's 36 and 13% too deep, and HISS's within 15%. HSE06's gap of amorphous InGaZnO₄ is 21% under measured ones, and DD-PBE0's and HISS's are 8 to 9% over.", "cell": {"atoms": "In36 Ga18 Zn18 O99", "side_Å": 12.94, "film's_density_g/cm³": 6.1}, "site": "cell 8, site 126 (InGa2), an O that was chosen at random, apart from its cell's others", "that_O_in_the_perfect_film": {"its_metals_(and_how_many_O_each_has)": "Ga at 1.83 Å (4 O), Ga at 1.95 Å (5 O), In at 2.16 Å (6 O)", "Bader_charge_e": -1.33, "electron's_potential_energy_over_the_mean_at_O_eV": 0.12, "atoms_within_3.5_Å_xyz": "O 0.00 0.00 0.00; Ga 0.70 1.05 -1.32; Ga 0.79 -0.16 1.78; In -2.05 -0.42 0.54; O -0.88 -0.64 2.41; O 1.50 -1.91 1.18; O -0.49 0.78 -2.68; O 2.08 -0.18 -1.93; O 0.91 1.69 2.10; In 2.19 -1.83 -0.69; O -1.12 2.81 -0.56; O 1.59 2.54 -0.81; O -1.56 -2.69 0.31; Zn 0.04 -3.20 1.23; O -3.25 0.13 -1.14; O 0.74 -2.77 -1.99"}, "cell's_gap_eV": {"r²SCAN": 1.18, "HSE06": 2.25, "DD-PBE0": 3.1, "HISS": 3.16, "HSE06, relaxed": 2.33}, "calculated_static_permittivity_in_the_correction": 13.8, "charges": [{"charge": "+2", "starting_structures": "29, of which 10 went to another place or bonding", "has_settled_at_another_O_site": {"its_metals_(and_how_many_O_each_has)": "Zn at 1.96 Å (4 O), Ga at 1.98 Å (5 O), In at 2.00 Å (5 O), Ga at 2.16 Å (5 O)", "Bader_charge_e": -1.3, "electron's_potential_energy_over_the_mean_at_O_eV": -0.29}, "from_the_chosen_site_Å": 2.7, "film's_change": {"furthest_move": "O by 2.10 Å", "move_over_0.5_Å": "2 O", "bonds_broken": "2 In–O, 1 Ga–O and 1 Zn–O", "bonds_made": "1 In–O and 2 Ga–O"}, "atoms_within_3.5_Å_xyz": "O 0.27 0.62 1.41; In 0.63 0.07 -1.78; O -0.79 1.54 -1.16; Ga -0.77 1.91 0.64; Zn -1.72 -1.41 0.18; Ga 2.00 0.01 1.17; O 2.39 0.58 -0.56; O -0.25 -2.50 -0.60; Zn -0.50 -0.52 2.83; O -1.11 -2.06 1.83; O 1.95 -1.82 1.42; O -2.50 1.43 1.02; Ga 0.49 -2.99 1.10; O -3.12 -0.72 -0.85; O -0.71 -0.86 -3.18; O 2.04 -1.49 -2.36", "formation_energy_eV": {"r²SCAN": 2.34, "HSE06": 2.51, "DD-PBE0": 3.27, "HISS": 3.5, "HSE06, relaxed": 2.55}, "of_which_the_images'_correction_in_r²SCAN_eV": 0.37, "formation_energy_at_the_chosen_site,_before_it_settles_eV": {"r²SCAN": 2.85, "HSE06": 2.99, "DD-PBE0": 3.75, "HISS": 4.01, "HSE06, relaxed": 3.06}}, {"charge": "+1", "starting_structures": "7, of which 7 gave electrons to the conduction band", "no_form": "r²SCAN found none here, and the hybrids weren't tried."}, {"charge": "0", "starting_structures": "34, of which 8 gave electrons to the conduction band", "trapped_electrons": {"of_the_highest_filled_level": "Ga with 3 O has 19% (and gains 0.70 e), Ga with 3 O has 17% (and gains 0.55 e)", "closest_of_those_metals": "Ga–Ga at 2.43 Å, against 3.33 in the perfect film"}, "film's_change": {"furthest_move": "Zn by 1.02 Å", "move_over_0.5_Å": "1 Zn and 1 Ga", "bonds_broken": "1 In–O, 2 Ga–O and 2 Zn–O", "bonds_made": "1 In–O and 2 Zn–O"}, "atoms_within_3.5_Å_xyz": "Ga 0.43 0.03 1.03; Ga 0.71 0.98 -1.19; O -1.03 -0.54 2.02; O 1.25 -1.69 1.10; In -2.52 -0.47 0.58; O 0.65 1.61 2.05; O -0.42 0.73 -2.63; O 2.11 -0.25 -1.91; In 2.23 -1.91 -0.64; O -1.19 2.77 -0.50; O 1.54 2.60 -0.86; O -1.70 -2.64 0.28; Zn -0.10 -3.09 1.26; Zn -1.48 1.08 2.98; O 0.75 -2.78 -1.99", "trapped_electrons'_Kohn–Sham_level_eV": {"r²SCAN": -0.78, "HSE06": -1.44, "DD-PBE0": -2.24, "HISS": -2.09, "HSE06, relaxed": -1.45}, "formation_energy_eV": {"r²SCAN": 3.95, "HSE06": 3.73, "DD-PBE0": 3.76, "HISS": 4.04, "HSE06, relaxed": 3.73}}], "level_(+2/0)_from_the_conduction_edge_eV": {"r²SCAN": 0.8, "HSE06": 0.61, "DD-PBE0": 0.25, "HISS": 0.27, "HSE06, relaxed": 0.59}, "stable_charge_at_the_conduction_edge,_before_any_hop": {"r²SCAN": "+2", "HSE06": "+2", "DD-PBE0": "+2", "HISS": "+2", "HSE06, relaxed": "+2"}, "those_methods_agree_on_it": true, "levels_with_every_charge_at_the_chosen_site_eV": {"(+2/0)": {"r²SCAN": 0.55, "HSE06": 0.37, "DD-PBE0": 0.0, "HISS": 0.02, "HSE06, relaxed": 0.34}}, "notes": ["At charge 0, r²SCAN's search found a way under 0.2 eV high on which it gives electrons to the conduction band."], "note_on_the_runs": "A run of rough relaxations has up to four, with the time of all and the steps of the longest.", "run_times": ["rough r²SCAN relaxations of a search, in our DFT code, 31 runs (170 to 171 atoms): 51 to 669 s each on 8 vCPUs (AMD EPYC).", "relaxations with a learned potential, and not DFT, 2 runs (170 atoms): 3 to 4 s each on one shared H100.", "r²SCAN relaxation and single point, in our DFT code, 5 runs (170 to 171 atoms): 205 to 259 s each on 8 vCPUs (AMD EPYC, Intel Xeon).", "single points in HSE06, DD-PBE0, HISS, with the search for lower states, in our DFT code, 4 runs (170 to 171 atoms): 38 to 59 s each on one H200.", "HSE06 relaxation and single point, in our DFT code, 4 runs (170 to 171 atoms): 22 to 29 s each on one H200.", "rough r²SCAN relaxations of a search, in our DFT code, 4 runs (170 atoms): 198 to 729 s each on 4 vCPUs (AMD EPYC, Intel Xeon).", "the molecule O₂ in each method, in our DFT code (2 atoms): 291 s on 8 vCPUs (AMD EPYC).", "r²SCAN force constants by finite differences, in our DFT code (171 atoms): 290 s on 8 vCPUs (AMD EPYC).", "single points in r²SCAN, HSE06, DD-PBE0, HISS, with the search for lower states, in our DFT code (171 atoms): 142 s on one H100.", "single points in HSE06, with the search for lower states, in our DFT code (171 atoms): 44 s on one H200."]}